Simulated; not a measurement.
{"formula": "AlICl6", "space_group": "P2_1", "property": "point defect", "of": {"defect": "O on Cl's site", "site": ["Cl", "2a", 0.1932, 0.8138, 0.9521]}, "method": {"name": "DD-RSH-CAM supercell at one k-point, with the atoms held where r²SCAN+rVV10 left them after a search in PBEsol, and corrected for its size", "program": "VASP 6.6.1, with our DFT code for the band gap and the permittivities, and pydefect 0.10.1 for the correction", "known_error": "Four deep acceptors' levels were 0.4 to 1.2 eV deeper than measured."}, "notes": ["VASP then ran DD-RSH-CAM on four of the defect's structures and on the perfect cell, with the atoms held. Those are the states that were stable in r²SCAN or might become so, and the hybrid hasn't tested any other charge. The valence-band top is the perfect cell's highest level, moved by r²SCAN's step from its k-point to the true top, and the gap of 5.0 eV is DD-RSH-CAM's by our DFT code. These values leave out spin–orbit coupling, which narrows the ground state's gap by 0.12 eV. DD-RSH-CAM's share of exact exchange falls from 100% at short range to 30% at long range, which is the inverse of the crystal's electronic permittivity, and is half way between at 0.4 Å.", "Only the nearest neighbours are listed, so longer bonds may be left out.", "The remaining notes are on the crystal's structure and ground state.", "The gap of a halide in r²SCAN+rVV10 is typically 25 to 35% too narrow, by our tests.", "With spin–orbit coupling a gap in r²SCAN+rVV10 is usually too narrow, so it needn't be nearer the real one than the gap without."], "structure": {"cell": {"a": 6.052, "b": 10.849, "c": 6.981, "beta": 97.88}, "sites": [["Al", "2a", 0.0867, 0, 0.0215], ["I", "2a", 0.4856, 0.3422, 0.3062], ["Cl", "2a", 0.1888, 0.1272, 0.8224], ["Cl", "2a", 0.1932, 0.8138, 0.9521], ["Cl", "2a", 0.1998, 0.04, 0.315], ["Cl", "2a", 0.2005, 0.3868, 0.4915], ["Cl", "2a", 0.2778, 0.4924, 0.0007], ["Cl", "2a", 0.3053, 0.714, 0.4681]], "relaxed_in": "r²SCAN+rVV10", "starting_structure": "a measured one from the Crystallography Open Database"}, "values": {"host_band_gap_eV": 5.01, "stable_charges": [1, 0, -1], "transition_levels": [{"charges": "+1/0", "above_valence_band_eV": 1.72, "below_conduction_band_eV": 3.3}, {"charges": "0/-1", "above_valence_band_eV": 2.63, "below_conduction_band_eV": 2.38}]}, "ground_state": {"method": "r²SCAN+rVV10", "program": "our DFT code", "energy_above_hull_meV_per_atom": 9, "magnetic_order": "none"}, "notes_on_the_results": {"notes": ["Charges from +1 to −1 were calculated, in a supercell of 48 atoms whose images lie 9.8 Å apart. There, at one k-point, VASP relaxed ten defect structures with PBEsol, and then, with r²SCAN+rVV10, the best at each charge that the defect held. A relaxation stops, often at its first step in the second functional, once it is predicted to gain under 4 meV more in the first or 8 meV in the second, and that gain is counted. One that runs out of steps may have up to 50 meV left. The size correction (after Kumagai and Oba) uses a static permittivity of 4.1 to 7.1 by axis. Of three sites it is on the one that is lowest at a charge of −1, by 0.66 and 0.68 eV in PBEsol. Its other charges were started only there, and on another site its levels may differ. Of the six sites that Cl has, only three were calculated.", "As the Fermi level rises through the gap, the defect's charge goes from +1 to 0, then −1. (+1/0) lies 1.72 eV above the valence-band top and 3.30 eV below the conduction-band bottom. (0/−1) lies 2.63 eV above the valence-band top and 2.38 eV below the conduction-band bottom.", "Counting from the valence-band top, the study from r²SCAN+rVV10's energies, in HSE06's gap of 3.4 eV, has (+1/0) unsettled at 0.18 eV; (0/−1) at 2.14 eV. That puts (0/−1) 1.28 eV below HSE06's conduction-band bottom.", "At a charge of −1, it has 1 Al at 1.74 Å and 1 I at 1.96 Å, where Cl had 1 Al at 2.19 Å and 1 I at 2.84 Å, and lies 0.5 Å off the site, and one Cl atom has moved 0.9 Å off its site. At a charge of 0, with one unpaired electron and 95% of the atoms' spin on one Cl, one O and one I, it has 1 Al at 1.78 Å and 1 I at 1.92 Å, where Cl had 1 Al at 2.19 Å and 1 I at 2.84 Å, and lies 0.6 Å off the site. At a charge of +1, it has 1 I at 1.81 Å and 1 Al at 1.83 Å, where Cl had 1 Al at 2.19 Å and 1 I at 2.84 Å, and lies 0.7 Å off the site, and one Cl atom has moved 1.4 Å towards the defect's site.", "At a charge of +1, DD-RSH-CAM leaves a force of 1.7 eV/Å, net of any in the perfect cell, on an atom, so that state might gain up to some tenths of an eV by relaxing. The study in r²SCAN traps a hole 2.14 eV from the valence-band top, at a charge of 0. Methods can differ by half an eV or more on such a carrier, even on one structure.", "In the study in r²SCAN, the last hole at a charge of +1 is bound hardly more deeply, if at all, than one that traps itself in the perfect crystal, which gains perhaps 0.22 eV with its self-interaction avoided. So it may belong or pass to the host, and that charge may not be stable. In the study in r²SCAN, the last electron at a charge of −1 is bound hardly more deeply, if at all, than one that traps itself in the perfect crystal, which gains 1.33 eV with its self-interaction avoided. So it may belong or pass to the host, and that charge may not be stable."]}, "run_times": {"this_property": ["Our DFT code, r²SCAN DFPT permittivity and Born charges with their ground state (16 atoms, 40 k-points, 192-point k-mesh for the field's response in a reduced basis): 2.4 min on 16 vCPUs (AMD EPYC).", "Our DFT code, RPA@r²SCAN dielectric matrix at one q-point with its ground state (16 atoms, 2 k-points, 1,894 empty bands, 150 eV screening cutoff): 2.3 min on 16 vCPUs (AMD EPYC).", "Our DFT code, DD-RSH-CAM single point (16 atoms, 24 k-points): 2.2 min on 16 vCPUs (AMD EPYC).", "Our DFT code, DD-RSH-CAM's screened stand-in single point with band energies (16 atoms, 24 k-points, bands at 3 k-points): 2.3 min on 16 vCPUs (AMD EPYC).", "Our DFT code, r²SCAN single point (16 atoms, 24 k-points): 13 s on 4 vCPUs (Intel Xeon).", "Our DFT code, r²SCAN single point (16 atoms, 90 k-points): 26 s on 16 vCPUs (Intel Xeon).", "Our DFT code, r²SCAN single point with band energies (16 atoms, 24 k-points, bands at 79 k-points): 21 s on 16 vCPUs (Intel Xeon).", "Our DFT code, r²SCAN single point with band energies, 2 runs (16 atoms): 25 s (48 k-points, bands at 4 k-points) and 28 s (24 k-points, bands at 15 k-points) on 4 vCPUs (Intel Xeon).", "Our DFT code, HSE06 single point with band energies (16 atoms, 24 k-points, bands at 3 k-points): 2.2 min on 16 vCPUs (Intel Xeon).", "Our DFT code, r²SCAN DFPT Γ-point phonons, permittivity and Born charges with their ground state (16 atoms, 40 k-points, 192-point k-mesh for the field's response in a reduced basis): 22 min on 16 vCPUs (Intel Xeon).", "pydefect, finite-size charge corrections, 16 runs: 2 to 3 s each on 4 vCPUs, summing to 36 s.", "Its runs, timed or not, include those on the perfect crystal, and the semilocal search for the defect's structures."]}}